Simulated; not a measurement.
{"formula": "Gd3In5", "space_group": "Cmcm", "property": "Mössbauer parameters", "of": {"nucleus": "155Gd"}, "method": {"name": "r²SCAN", "program": "dft", "known_error": "In our tests its isomer shifts missed 17 measured ones by 0.02 mm/s on average, of a range of 0.7."}, "notes": ["The parameters are for atoms at rest. Velocities are for the γ ray of 86.5 keV. The coupling is eQVzz, for the ground level's tabulated quadrupole moment Q of +1270 mb (Stone, IAEA, INDC(NDS)-0833, 2021). A site's number counts its element's sites in the structure's order.", "The isomer shift is against a source in SmPd₃, from the density at the nucleus by a straight line that is fitted to the measured shifts of 17 sites. Thirteen of those sites are in closely related silicides, and none is in an oxide. In our tests on three metals, Vzz was 0.4 to 1.6 times the measured one.", "Spin–orbit coupling is left out, which can move the gradients at and beside Gd and In. In our tests it moved some heavy elements' by next to nothing, and Bi's in Bi₂Se₃ by over half.", "The gradients are those of the magnetic state, whose order, uneven filling of the orbitals or slight distortion can give a site a gradient or an asymmetry that the structure's symmetry forbids.", "Where the asymmetry is near 1, the signs and Vzz's axis say little.", "The remaining notes are on the crystal's structure and ground state.", "r²SCAN can choose the wrong magnetic order in a metal."], "values": {"sites": {"Gd1": {"isomer_shift_mm_per_s": 0.51, "quadrupole_coupling_mm_per_s": -0.47, "Vzz_1e21_V_per_m2": -1.08, "asymmetry": 0.61, "Vzz_axis": "along a"}, "Gd2": {"isomer_shift_mm_per_s": 0.57, "quadrupole_coupling_mm_per_s": 1.82, "Vzz_1e21_V_per_m2": 4.14, "asymmetry": 0.98}}, "mean_isomer_shift_mm_per_s": 0.55}, "structure": {"cell": {"a": 9.986, "b": 8.128, "c": 10.386}, "sites": [["Gd", "4c", 0, 0.1258, 0.25], ["Gd", "8e", 0.2952, 0, 0], ["In", "4c", 0, 0.5089, 0.25], ["In", "8f", 0, 0.192, 0.5479], ["In", "8g", 0.2135, 0.7894, 0.25]], "relaxed_in": "r²SCAN", "starting_structure": "a calculated one from the Open Quantum Materials Database"}, "ground_state": {"method": "r²SCAN", "program": "dft", "energy_above_hull_meV_per_atom": 0, "magnetic_order": "antiferromagnetic"}, "notes_on_the_results": {"notes": ["At Gd2 the asymmetry is so near 1 that the quadrupole coupling and Vzz have no sign.", "No hyperfine field is given, since in our tests at Eu and Gd its contact part was 3 to 8 times the whole measured field."]}, "run_times": {"this_property": ["r²SCAN single point with electric field gradients, 2 runs (32 atoms, spin-polarised): 2.1 min (72 k-points) and 3.5 min (120 k-points) on 16 vCPUs (AMD EPYC)."]}}